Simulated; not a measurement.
{"formula": "SrFeGaP", "space_group": "P4/nmm", "property": "relaxed structure and formation energy", "method": {"name": "r²SCAN", "program": "dft", "known_error": "On magnetic metals in our tests, it missed measured formation enthalpies by 0.08 eV per atom and volumes by 2% on average. Its competing phases and elements may have used any of our builds. Put on one zero, their energies agreed within 0.13 meV per atom in nine of ten, but about one magnetic run in fifty ended in another state."}, "notes": ["A learned potential took the relaxation's first steps, and DFT finished it. No distortion of lower symmetry was looked for, except any that an order of spins or orbitals brings, so the crystal may be unstable against one.", "The hull is built from a list of measured and predicted phases of these elements, in the same method. Most of those were relaxed by a learned potential and then loosely by DFT, which in a few left the potential's cell as it was.", "In our tests the cohesive energies of 22 transition metals missed by 0.4 eV per atom on average, and a compound carries its elements' errors in proportion.", "The states at the Fermi level are averaged over about 0.1 eV.", "Our list of phases has no other structure of this formula, so none was compared.", "r²SCAN puts the magnetic metals Cr, Fe and Co too low in energy beside many of their compounds, so one that has been made can seem unstable, most of all where that element is among its competing phases. In our tests, the formation energies of CoSb, Co₂P, Zr₂Co, HfCo₂, FeGe, FeSi and Cr₃Si lay about 0.1 to 0.2 eV per atom above measured ones, but those of Pt's alloys with Cr or Fe (CrPt₃, FePt, FePt₃ and Fe₃Pt) lay about as far below.", "In square sheets of Fe in tetrahedra, r²SCAN gives moments that are too large, and often a gap. Real crystals with such sheets are mostly metals, with smaller moments or, as in FeSe and LiFeAs, no magnetic order.", "r²SCAN can give a metal moments that are too large, or that the real one lacks, and can choose the wrong order."], "caution": "Some of these results are doubtful; see the notes after them.", "values": {"formation_energy_eV_per_atom": -0.603, "energy_above_hull_meV_per_atom": 146, "cohesive_energy_eV_per_atom": 3.77, "band_gap_eV": 0.0, "states_at_fermi_level_per_eV_per_atom": 0.45, "unenhanced_sommerfeld_coefficient_mJ_per_K2_per_mol_of_atoms": 1.06, "density_g_per_cm3": 4.81, "volume_Å3_per_atom": 21.06, "magnetic_order": "antiferromagnetic", "kind_of_order_is_decided_in_this_method": true, "net_moment_μB_per_formula_unit": 0.0, "dimensions_of_bonding": 3, "is_polar": false, "nearest_neighbours_Å": {"Fe–P": 2.31, "Ga–Ga": 2.71, "Sr–P": 3.12}, "neighbours": {"Sr": "4 P at 3.12 Å, 4 Fe at 3.43 Å and 4 Ga at 3.48 Å", "Fe": "4 P at 2.31 Å and 4 Fe at 2.71 Å [FeP₄ tetrahedron]", "Ga": "4 Ga at 2.71 Å and 4 Sr at 3.48 Å", "P": "4 Fe at 2.31 Å and 4 Sr at 3.12 Å [PFe₄Sr₄ square antiprism]"}, "shortest_distances_of_other_pairs_Å": {"Sr–Sr": 3.83}, "lowest_mixture_of_other_formulas": [{"formula": "Sr3GaP3", "space_group": "Cmce", "share_of_atoms": 0.438, "formation_energy_eV_per_atom": -1.187}, {"formula": "Fe3Ga", "space_group": "Pm-3m", "share_of_atoms": 0.25, "formation_energy_eV_per_atom": -0.126, "structure_is_from": "the Materials Project"}, {"formula": "SrGa4", "space_group": "I4/mmm", "share_of_atoms": 0.156, "formation_energy_eV_per_atom": -0.479, "structure_is_from": "the Materials Project"}, {"formula": "SrFe2P2", "space_group": "I4/mmm", "share_of_atoms": 0.156, "formation_energy_eV_per_atom": -0.789, "structure_is_from": "the Materials Project"}], "energy_above_that_mixture_meV_per_atom": 146}, "structure": {"origin_choice": 2, "cell": {"a": 3.829, "c": 11.489}, "sites": [["Sr", "2c", 0.25, 0.25, 0.2474], ["Fe", "2a", 0.75, 0.25, 0], ["Ga", "2b", 0.75, 0.25, 0.5], ["P", "2c", 0.25, 0.25, 0.8877]], "relaxed_in": "r²SCAN", "before_relaxation": {"source": "a calculated one from the Alexandria database", "space_group": "P4/nmm", "origin_choice": 2, "cell": {"a": 3.818, "c": 11.255}, "sites": [["Sr", "2c", 0.25, 0.25, 0.2415], ["Fe", "2a", 0.75, 0.25, 0], ["Ga", "2b", 0.75, 0.25, 0.5], ["P", "2c", 0.25, 0.25, 0.8999]]}}, "notes_on_the_results": {"notes": ["Through its 4 P, Sr shares edges with 4 Sr and 4 Fe, and corners with 4 Sr (Sr–P–Sr 120°) and 8 Fe. Through its 4 P, Fe shares edges with 4 Sr and 4 Fe, and corners with 8 Sr and 4 Fe (Fe–P–Fe 112°). That count leaves out Ga.", "The formation energy is relative to fcc Sr (ferromagnetic in r²SCAN, unlike the real metal; the moments lower that metal by about 8 meV per Sr atom), ferromagnetic bcc Fe, α-Ga and black P (measured enthalpies usually start from red P or else from white P, which lies higher).", "In its magnetic order, a distortion strains the crystal by up to 0.9%, which is averaged out in the structure that is given."]}, "run_times": {"relaxation_and_ground_state": ["The learned potential PET-OMat, first guess at the structure, which DFT may not use (8 atoms): 11 s on 4 vCPUs (AMD EPYC).", "r²SCAN single point, 13 runs: from 9 s (8 atoms, 50 k-points, spin-polarised) to 39 s (8 atoms, 588 k-points, spin-polarised) on 4 vCPUs, summing to 4.0 min.", "r²SCAN single point, 19 runs (spin-polarised): from 8 s (16 atoms, 144 k-points, light settings) to 32 s (32 atoms, 81 k-points, light settings) on 16 vCPUs, summing to 4.8 min.", "r²SCAN relaxation (8 atoms, 256 k-points, 5 steps): 14 s on 4 vCPUs (Intel Xeon).", "r²SCAN relaxation, 7 runs (spin-polarised): from 11 s (8 atoms, 196 k-points, 9 steps) to 37 s (16 atoms, 147 k-points, 8 steps) on 16 vCPUs, summing to 2.8 min.", "r²SCAN single point with band energies (16 atoms, 243 k-points, bands at 110 k-points, spin-polarised): 45 s on 16 vCPUs (AMD EPYC).", "Together these used 2.5 vCPU-hours."]}}